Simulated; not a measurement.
{"material": "amorphous Si₉₀Ge₁₀ oxide", "family": "silicate glasses and oxynitrides", "design": {"base": "Si", "second": "Ge", "second_percent": 10, "third": null, "third_percent": 0, "fourth": null, "fourth_percent": 0, "nitrogen": 0}, "nominal_atomic_percent": {"Ge": 3.33, "O": 66.67, "Si": 30.0}, "method": "One cell of this glass, which learned potentials quenched from the melt and DFT then relaxed. One cell's values scatter about the glass's. Springs kept the hot anions from pairing. So fast a quench leaves more disorder than a real glass has, and the composition may really crystallise or unmix. VASP then calculated the cells in r²SCAN+rVV10 at one k-point, without spin. A cell counts as relaxed if no force is over 0.15 eV/Å. A learned potential proposes how the ions follow a strain or a field, and directions in which it slides are pinned. That can leave one cell's modulus a fifth too high. The moduli are Voigt's averages, an upper bound. Neighbours are counted within 1.32 times the cation's usual distance to its three nearest anions, and their means are over the cations. The mean bond length averages each kind of bond's median. The formation energy is from the elements' crystals and molecules, whose runs had their own cutoff and k-meshes, with no correction. The electrons' responses are plain r²SCAN's. The spectrum is of independent electrons on a finer mesh, with the empty bands raised by HSE06's shift. Tauc's line is fitted where α is 30,000 to 100,000 per cm, and no gap is given where it ends well below the cells' lowest transitions. The index is at 633 nm, from ε∞ in a finite field, with that spectrum's dispersion.", "check_against_measurements": {"summary": "Against measurements on dense films and bulk glasses of oxides and oxynitrides, this method's mean error, and its root-mean-square error in a change, were: density 1% low and 5% (45 cases); Young's modulus 18% low and 21% (29 cases); index 1% high and 3% (34 cases); dielectric constant κ 3% low and 37% (76 cases); Tauc gap 13% low and 23% (31 cases, and 1 with no value). Over amorphous materials of all sorts, they were 1% high and 2% for 50 bond lengths, and 1% high and 13% for 53 coordination numbers. No formation energy or thermal conductivity was compared.", "properties": {"density": {"bar": "met", "least_change_taken_as_resolved": "12%"}, "Young's modulus": {"bar": "missed, with an error in a change of 21% (23% among films), against a bar of 11% and 64% for predicting no change", "least_change_taken_as_resolved": "26%"}, "refractive index": {"bar": "missed, with an error in a change of 4.1% among films, against a bar of 3.5% and 19% for predicting no change", "least_change_taken_as_resolved": "7%"}, "dielectric constant κ": {"bar": "missed, with an error in a change of 37% (45% among films), against a bar of 15% and 90% for predicting no change", "least_change_taken_as_resolved": "57%"}, "Tauc gap": {"bar": "missed, with an error in a change of 23%, against a bar of 9% and 39% for predicting no change", "least_change_taken_as_resolved": "26%"}, "mean bond length": {"bar": "missed, with an error in a change of 2.7% among films, against a bar of 2% and 22% for predicting no change", "least_change_taken_as_resolved": "4%"}, "mean coordination number": {"bar": "missed, with an error in a change of 13% (15% among films), against a bar of 10% and 69% for predicting no change", "least_change_taken_as_resolved": "17%"}}}, "atoms_in_the_cell": {"Ge": 3, "O": 66, "Si": 30}, "density_g_per_cm3": 2.236, "youngs_modulus_gpa": 54.936, "mean_coordination": 4.0, "mean_bond_length_angstrom": 1.63, "formation_energy_ev_per_atom": -2.87, "static_dielectric_constant": 3.625, "refractive_index": 1.451, "bulk_modulus_gpa": 31.727, "shear_modulus_gpa": 22.674, "electronic_dielectric_constant": 2.084, "hse06_gap_between_levels_at_gamma_ev": 6.55, "failures": [], "structure_from_the_learned_potential": {"cubic_cell_side_angstrom": 11.653, "positions_angstrom": {"Ge": [[1.606, 1.593, 2.652], [2.62, 5.938, 1.932], [3.664, 2.05, 5.244]], "O": [[8.333, 0.507, 6.901], [5.669, 3.048, 0.734], [7.455, 1.828, 10.899], [1.985, 10.247, 5.077], [0.649, 9.941, 0.062], [3.841, 9.31, 3.406], [9.14, 9.724, 2.009], [2.352, 10.841, 7.591], [0.399, 0.31, 6.117], [7.521, 4.304, 5.221], [3.577, 1.127, 8.717], [5.011, 10.646, 7.837], [11.401, 2.648, 9.076], [3.002, 5.528, 3.617], [1.534, 0.205, 1.596], [4.986, 1.043, 10.86], [9.279, 5.039, 7.112], [5.851, 7.671, 2.566], [2.498, 5.472, 6.27], [1.368, 2.922, 1.549], [10.452, 8.092, 0.405], [9.725, 10.439, 11.234], [3.07, 1.763, 3.613], [0.858, 4.21, 10.907], [1.59, 4.303, 8.369], [7.416, 10.939, 8.957], [2.536, 2.897, 6.274], [0.259, 1.549, 3.74], [3.484, 7.384, 1.516], [10.519, 7.665, 3.035], [8.452, 6.637, 9.044], [10.467, 7.404, 7.592], [6.56, 5.447, 1.242], [8.812, 0.665, 1.227], [10.115, 2.165, 5.704], [7.537, 1.743, 4.729], [4.005, 0.569, 6.081], [9.772, 0.084, 4.649], [6.6, 8.512, 8.294], [0.684, 6.397, 4.528], [2.664, 11.488, 10.887], [5.574, 3.434, 9.855], [2.845, 7.729, 5.175], [1.312, 8.574, 3.203], [4.182, 4.306, 7.87], [5.178, 2.912, 5.262], [8.368, 7.176, 1.827], [0.903, 6.316, 1.906], [10.876, 5.297, 9.163], [0.249, 0.71, 10.832], [11.171, 8.937, 9.58], [9.958, 2.327, 11.183], [6.553, 7.891, 0.071], [8.231, 3.308, 1.278], [9.523, 9.946, 7.798], [7.197, 10.459, 0.385], [6.37, 3.56, 3.105], [2.998, 4.747, 0.732], [6.855, 3.997, 7.693], [5.425, 9.771, 10.22], [5.86, 6.007, 9.054], [7.114, 6.44, 6.801], [2.802, 2.48, 10.94], [9.801, 0.583, 9.114], [0.292, 9.432, 7.014], [4.816, 9.6, 1.075]], "Si": [[1.262, 11.433, 0.042], [4.48, 8.478, 2.182], [6.989, 6.961, 8.35], [6.827, 7.021, 1.427], [11.1, 1.022, 5.016], [0.336, 4.131, 9.368], [3.762, 11.634, 7.568], [6.125, 9.978, 8.789], [6.011, 9.438, 0.012], [8.797, 11.334, 8.216], [8.815, 1.141, 5.502], [0.393, 7.234, 3.159], [2.005, 3.564, 0.196], [7.722, 4.931, 6.672], [10.768, 8.935, 8.003], [8.623, 2.032, 0.358], [2.266, 6.237, 4.912], [5.929, 2.337, 10.967], [10.753, 1.518, 10.028], [3.464, 1.121, 10.336], [2.495, 8.995, 4.229], [5.596, 4.45, 8.622], [6.641, 3.096, 4.601], [9.793, 6.086, 8.254], [8.712, 10.754, 0.824], [9.616, 8.177, 1.808], [6.736, 3.887, 1.598], [2.713, 4.206, 7.227], [10.923, 9.333, 11.118], [1.232, 10.613, 6.462]]}}, "structure_relaxed_by_dft": {"cubic_cell_side_angstrom": 11.627, "positions_angstrom": {"Ge": [[1.607, 1.599, 2.644], [2.633, 5.938, 1.907], [3.659, 2.044, 5.231]], "O": [[8.302, 0.51, 6.882], [5.65, 3.011, 0.737], [7.457, 1.799, 10.889], [1.96, 10.247, 5.055], [0.644, 9.903, 0.069], [3.83, 9.3, 3.415], [9.123, 9.695, 2.009], [2.343, 10.824, 7.574], [0.385, 0.33, 6.122], [7.515, 4.299, 5.201], [3.58, 1.128, 8.692], [5.0, 10.61, 7.807], [11.377, 2.65, 9.052], [3.029, 5.535, 3.593], [1.511, 0.21, 1.589], [4.984, 1.004, 10.841], [9.266, 5.023, 7.102], [5.832, 7.662, 2.561], [2.54, 5.439, 6.239], [1.386, 2.936, 1.55], [10.411, 8.059, 0.393], [9.702, 10.418, 11.208], [3.08, 1.744, 3.597], [0.871, 4.204, 10.883], [1.583, 4.304, 8.341], [7.392, 10.921, 8.95], [2.516, 2.866, 6.267], [0.268, 1.576, 3.745], [3.472, 7.399, 1.494], [10.491, 7.624, 3.025], [8.434, 6.617, 9.037], [10.43, 7.39, 7.56], [6.514, 5.436, 1.212], [8.815, 0.668, 1.251], [10.074, 2.175, 5.698], [7.505, 1.742, 4.705], [4.014, 0.563, 6.06], [9.749, 0.094, 4.629], [6.583, 8.488, 8.301], [0.695, 6.353, 4.508], [2.659, 11.443, 10.856], [5.584, 3.39, 9.832], [2.82, 7.722, 5.183], [1.301, 8.545, 3.2], [4.175, 4.256, 7.865], [5.16, 2.928, 5.266], [8.335, 7.146, 1.812], [0.909, 6.295, 1.881], [10.855, 5.298, 9.16], [0.252, 0.696, 10.789], [11.141, 8.915, 9.55], [9.952, 2.33, 11.17], [6.521, 7.89, 0.063], [8.205, 3.313, 1.278], [9.492, 9.93, 7.777], [7.183, 10.454, 0.386], [6.332, 3.574, 3.098], [3.028, 4.744, 0.71], [6.849, 3.976, 7.671], [5.391, 9.769, 10.202], [5.845, 5.97, 9.048], [7.094, 6.422, 6.796], [2.808, 2.464, 10.916], [9.771, 0.591, 9.095], [0.287, 9.415, 6.991], [4.805, 9.616, 1.091]], "Si": [[1.257, 11.395, 0.038], [4.465, 8.481, 2.183], [6.967, 6.937, 8.348], [6.792, 7.006, 1.412], [11.069, 1.041, 5.011], [0.341, 4.131, 9.35], [3.759, 11.608, 7.547], [6.105, 9.958, 8.777], [5.987, 9.445, 0.017], [8.768, 11.317, 8.199], [8.783, 1.142, 5.483], [0.391, 7.195, 3.144], [2.024, 3.563, 0.189], [7.712, 4.918, 6.654], [10.737, 8.918, 7.975], [8.619, 2.032, 0.374], [2.28, 6.218, 4.896], [5.927, 2.298, 10.948], [10.731, 1.521, 10.003], [3.464, 1.101, 10.313], [2.478, 8.983, 4.227], [5.589, 4.412, 8.608], [6.618, 3.101, 4.586], [9.774, 6.073, 8.241], [8.698, 10.734, 0.831], [9.586, 8.142, 1.803], [6.703, 3.882, 1.588], [2.711, 4.181, 7.211], [10.893, 9.302, 11.09], [1.219, 10.605, 6.447]]}}, "run_times": ["melt and quench on the learned potential PET-MAD-S 1.6, 6 runs (99 to 102 atoms): 3,213 to 9,575 s each on 4 vCPUs (AMD EPYC, Intel Xeon).", "r²SCAN+rVV10 relaxation in VASP, 6 runs (99 to 102 atoms): 372 to 857 s each on 16 vCPUs (AMD EPYC, Intel Xeon).", "r²SCAN response to a field in VASP, 4 runs (99 to 102 atoms): 857 to 1,928 s each on 16 vCPUs (AMD EPYC, Intel Xeon).", "r²SCAN response to a field in VASP (again, by damped steps, as the Born charges had missed their sum rule), 3 runs (99 to 102 atoms): 2,277 to 3,435 s each on 16 vCPUs (AMD EPYC).", "r²SCAN+rVV10 force constants in VASP, 4 runs (99 to 102 atoms): 1,037 to 1,631 s each on 16 vCPUs (AMD EPYC, Intel Xeon).", "r²SCAN+rVV10 elastic constants in VASP, 6 runs (99 to 102 atoms): 1,456 to 2,350 s each on 16 vCPUs (AMD EPYC, Intel Xeon).", "HSE06 levels in VASP, 4 runs (99 to 102 atoms): 140 to 184 s each on 16 vCPUs (AMD EPYC, Intel Xeon).", "r²SCAN optical spectrum in VASP, 4 runs (99 to 102 atoms): 496 to 664 s each on 16 vCPUs (AMD EPYC, Intel Xeon)."]}